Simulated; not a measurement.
{"formula": "K2Te", "space_group": "Fm-3m", "property": "a U for most anions' p and metals' d shells, and the gap", "method": {"name": "ACBN0, starting from the crystal as relaxed in r²SCAN+rVV10", "program": "Octopus 16.4; Quantum ESPRESSO 7.5", "run_in": "PBEsol+U by ACBN0", "as_run": ["Octopus calculated a U, less its J, for each shell below, from its own orbitals and occupations by ACBN0, self-consistently in PBEsol, without spin or spin–orbit coupling and with no atom moved."], "by_quantity": ["band gap: PBEsol with ACBN0's U's"], "in_general": "ACBN0 gives most anions' p shells and most metals' filled or filling d shells a U, from their Hartree–Fock energy, self-consistently in PBEsol without spin–orbit coupling. Its orbitals aren't orthogonalised, which can change gaps by 1 eV. A magnet starts from its ground state's order, and its orbitals' states aren't searched. On 67 crystals, four magnetic, our tests missed measured gaps by 0.5 eV on average, and by up to 2.4. Octopus calculates the U's and the bands, and Quantum ESPRESSO checks the gap with the same U's. Our own scripts read the gaps from them."}, "notes": ["Octopus calculated a U, less its J, for each shell below, from its own orbitals and occupations by ACBN0, self-consistently in PBEsol, without spin or spin–orbit coupling and with no atom moved.", "Hubbard U: Te 5p 4.43 eV. No other shell gets one. A state counts towards a U by its share on that shell, so the U is smaller, often by half, where the shell's band mixes with another.", "The band edges were sought on the k-mesh, and at the ground state's own edges and nearest valleys."], "values": {"band_gap_by_ACBN0_in_eV": 3.9, "mean_U_of_the_most_electronegative_anion's_p_shell_by_ACBN0_in_eV": 4.4}, "structure": {"cell": {"a": 8.12}, "sites": [["K", "8c", 0.25, 0.25, 0.25], ["Te", "4a", 0, 0, 0]], "relaxed_in": "r²SCAN+rVV10", "starting_structure": "a measured one from the Crystallography Open Database"}, "notes_on_the_results": {"notes": ["Band gap: those U's give 3.90 eV (Quantum ESPRESSO, which checks it, gives 3.86 eV). It is indirect, and the least direct one is 3.93 eV. In plain PBEsol, on the same structure, the gap is 2.14 eV."]}, "run_times": {"this_calculation": ["Octopus, PBEsol ACBN0 self-consistent DFT+U ground state with a second run without U (3 atoms, 4×4×4 k-mesh, 34×34×34 real-space grid): 3.6 min on 16 vCPUs (Intel Xeon)."]}}